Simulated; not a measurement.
{"formula": "Sr2AgIn2", "space_group": "Amm2", "property": "relaxed structure and formation energy", "method": {"name": "r²SCAN", "program": "dft", "known_error": "On alloys and other crystals with few anions or none in our tests, it missed measured formation enthalpies by 0.05 eV per atom and volumes by 1.5% on average. Its competing phases and elements may have used any of our builds. Put on one zero, their energies agreed within 0.13 meV per atom in nine of ten, but about one magnetic run in fifty ended in another state."}, "notes": ["A learned potential took the relaxation's first steps, and DFT finished it. No distortion of lower symmetry was looked for, except any that an order of spins or orbitals brings, so the crystal may be unstable against one.", "The hull is built from a list of measured and predicted phases of these elements, in the same method. Most of those were relaxed by a learned potential and then loosely by DFT, which in a few left the potential's cell as it was.", "In our tests the cohesive energies of 22 transition metals missed by 0.4 eV per atom on average, and a compound carries its elements' errors in proportion.", "The states at the Fermi level are averaged over about 0.1 eV.", "A label such as Sr1 counts that element's sites, in the structure's order.", "The formation energy is relative to fcc Sr (ferromagnetic in r²SCAN, unlike the real metal; the moments lower that metal by about 8 meV per Sr atom), fcc Ag and tetragonal In."], "structure": {"cell": {"a": 4.073, "b": 4.87, "c": 15.233}, "sites": [["Sr", "2a", 0, 0, 0], ["Sr", "2a", 0, 0, 0.2432], ["Ag", "2b", 0.5, 0, 0.4224], ["In", "2b", 0.5, 0, 0.6186], ["In", "2b", 0.5, 0, 0.8218]], "relaxed_in": "r²SCAN", "before_relaxation": {"source": "a calculated one from the Alexandria database", "space_group": "Amm2", "cell": {"a": 4.031, "b": 4.927, "c": 15.417}, "sites": [["Sr", "2a", 0, 0, 0], ["Sr", "2a", 0, 0, 0.2415], ["Ag", "2b", 0.5, 0, 0.4215], ["In", "2b", 0.5, 0, 0.6183], ["In", "2b", 0.5, 0, 0.8204]]}}, "values": {"formation_energy_eV_per_atom": -0.452, "energy_above_hull_meV_per_atom": 49, "cohesive_energy_eV_per_atom": 2.7, "band_gap_eV": 0.0, "states_at_fermi_level_per_eV_per_atom": 0.45, "unenhanced_sommerfeld_coefficient_mJ_per_K2_per_mol_of_atoms": 1.05, "density_g_per_cm3": 5.64, "volume_Å3_per_atom": 30.21, "magnetic_order": "none", "dimensions_of_bonding": 3, "is_polar": true, "nearest_neighbours_Å": {"Ag–In": 2.88, "Sr–Ag": 3.39, "Sr–In": 3.39}, "neighbours": {"Sr1": "4 Ag at 3.39 Å, 6 In (2 at 3.39 and 4 at 3.65 Å) and 3 Sr (1 at 3.70 and 2 at 4.07 Å)", "Sr2": "8 In (4 at 3.39 and 4 at 3.70 Å), 2 Ag at 3.41 Å and 3 Sr (1 at 3.70 and 2 at 4.07 Å)", "Ag": "3 In (2 at 2.88 and 1 at 2.99 Å) and 6 Sr (4 at 3.39 and 2 at 3.41 Å)", "In1": "1 Ag at 2.99 Å, 1 In at 3.10 Å (Ag–In–In 180°) and 8 Sr (4 at 3.65 and 4 at 3.70 Å)", "In2": "2 Ag at 2.88 Å, 1 In at 3.10 Å and 6 Sr at 3.39 Å"}, "lowest_mixture_of_other_formulas": [{"formula": "SrAgIn", "space_group": "Imm2", "share_of_atoms": 0.6, "formation_energy_eV_per_atom": -0.459, "structure_is_from": "OQMD"}, {"formula": "SrIn", "space_group": "Fdd2", "share_of_atoms": 0.4, "formation_energy_eV_per_atom": -0.564, "structure_is_from": "the Materials Project"}], "energy_above_that_mixture_meV_per_atom": 49}, "notes_on_the_results": {"notes": ["Another structure of this formula, one from Alexandria in space group C2/m, lies 13 meV per atom below the crystal. That structure has a formation energy of −0.465 eV per atom and 31.0 Å³ per atom, and is listed with 10 atoms in its primitive cell. On its own mesh of k-points, that structure's gap is zero in r²SCAN.", "No lower state came from starting with parallel or opposed spins."]}, "run_times": {"relaxation_and_ground_state": ["The learned potential PET-MAD, first guess at the structure, which DFT may not use (5 atoms): 17 s on 4 vCPUs (AMD EPYC).", "r²SCAN single point, 11 runs: from 10 s (5 atoms, 240 k-points, light settings) to 80 s (10 atoms, 120 k-points, spin-polarised, light settings) on 4 vCPUs (Intel Xeon), summing to 5.0 min.", "r²SCAN single point, 2 runs (10 atoms, spin-polarised, light settings): 16 s (144 k-points) and 22 s (120 k-points) on 16 vCPUs.", "r²SCAN relaxation (5 atoms, 280 k-points, 5 steps): 46 s on 4 vCPUs (Intel Xeon).", "r²SCAN single point with band energies (5 atoms, 288 k-points, bands at 262 k-points): 28 s on 4 vCPUs (Intel Xeon).", "Together these used 36 vCPU-minutes."]}}